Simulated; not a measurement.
{"formula": "NaAuF4", "space_group": "I4/mcm", "property": "Seebeck coefficient against doping and temperature", "of": {"carriers": "electrons"}, "method": {"name": "Boltzmann equation at a constant relaxation time, on r²SCAN's bands with spin–orbit coupling", "program": "The DFT code and BoltzTraP2 26.3.1", "known_error": "In our only tests with gaps over 1 eV in r²SCAN, on three oxides and TiCoSb, whose gaps reach 2.2 eV, it fell short of all 14 measured coefficients, typically by a third."}, "notes": ["BoltzTraP2 interpolated the bands from 130 k-points that symmetry leaves distinct, and misses further points near the edges by about 1 meV.", "Each mass is that of one parabolic band with as many electrons and the same conductivity or Seebeck coefficient.", "The values without an axis are for grains of all orientations side by side.", "While one sign of carrier conducts, the coefficient depends on how the relaxation time changes with energy, and not on its length. The second set of values has scattering in proportion to the density of states, which in doped crystals missed measurements by more, nearly always falling short, and sometimes had the wrong sign.", "Doping only moves the Fermi level in the static crystal's bands, which is crude at 10²¹ per cm³. Phonon drag and polarons are left out, and whether the crystal can be so doped or so heated isn't calculated.", "The remaining notes are on the crystal's structure and ground state.", "In our tests on compounds of Rh, Ir, Pd, Pt or Au with oxygen or a halogen, the gap in r²SCAN was typically 30 to 50% narrower than HSE06's, which may itself be too wide."], "caution": "Some of these results are doubtful; see the notes after them.", "structure": {"cell": {"a": 5.614, "c": 10.438}, "sites": [["Na", "4a", 0, 0, 0.25], ["Au", "4d", 0, 0.5, 0], ["F", "16l", 0.1736, 0.6736, 0.1305]], "relaxed_in": "r²SCAN", "starting_structure": "a measured one from the Crystallography Open Database"}, "values": {"net_doping_per_cm3": [1e+18, 1e+19, 1e+20, 1e+21], "seebeck_coefficient_microvolt_per_K": {"300 K": [-754, -556, -358, -164], "600 K": [-814, -615, -417, -219], "900 K": [-840, -642, -444, -244]}, "seebeck_coefficient_with_scattering_by_density_of_states_microvolt_per_K": {"300 K": [-726, -527, -330, -140], "600 K": [-789, -590, -392, -195], "900 K": [-823, -624, -426, -228]}, "seebeck_coefficient_by_axis_microvolt_per_K": {"a": {"300 K": [-755, -557, -359, -166], "600 K": [-822, -623, -425, -228], "900 K": [-848, -650, -452, -253]}, "c": {"300 K": [-754, -556, -357, -162], "600 K": [-810, -612, -413, -215], "900 K": [-836, -638, -439, -240]}}, "conductivity_over_relaxation_time_1e18_per_ohm_m_s": {"300 K": [0.0093, 0.093, 0.92, 8.8], "600 K": [0.0074, 0.074, 0.73, 7.0], "900 K": [0.0059, 0.059, 0.58, 5.6]}, "conductivity_over_relaxation_time_by_axis_1e18_per_ohm_m_s": {"a": {"300 K": [0.0043, 0.043, 0.43, 4.0], "600 K": [0.0035, 0.035, 0.35, 3.4], "900 K": [0.0029, 0.029, 0.29, 2.8]}, "c": {"300 K": [0.019, 0.19, 1.9, 18], "600 K": [0.015, 0.15, 1.5, 14], "900 K": [0.012, 0.12, 1.2, 11]}}, "fermi_level_above_the_conduction_band_bottom_eV": {"300 K": [-0.17, -0.11, -0.05, 0.02], "600 K": [-0.39, -0.27, -0.15, -0.02], "900 K": [-0.63, -0.45, -0.27, -0.08]}, "conductivity_mass_in_electron_masses": {"300 K": [3.0, 3.0, 3.1, 3.2], "600 K": [3.8, 3.8, 3.8, 4.0], "900 K": [4.8, 4.8, 4.8, 5.1]}, "seebeck_mass_in_electron_masses": {"300 K": [7.5, 7.5, 7.5, 6.9], "600 K": [6.0, 6.0, 5.9, 5.7], "900 K": [4.9, 4.9, 4.9, 4.7]}, "highest_power_factor_over_relaxation_time_1e10_W_per_m_K2_s": {"300 K": 24, "600 K": 34, "900 K": 33}, "doping_at_that_power_factor_per_cm3": {"300 K": 9e+20, "600 K": 1e+21, "900 K": 1e+21}, "seebeck_coefficient_at_that_power_factor_microvolt_per_K": {"300 K": -173, "600 K": -219, "900 K": -244}, "gap_of_these_bands_eV": 2.55}, "ground_state": {"method": "r²SCAN", "program": "dft", "energy_above_hull_meV_per_atom": 0, "magnetic_order": "none"}, "notes_on_the_results": {"notes": ["The bands have a gap of 2.55 eV, against a gap of 2.59 eV without spin–orbit coupling.", "Within 0.3 eV of their bottom, the conduction bands have minima at Γ (one valley), at the zone-boundary point k = (0.5, 0.5, 0) (2 valleys) and at Γ (one valley, 0.06 eV higher). Here k is in the reciprocal axes of the conventional cell. Valleys with a barrier of under 15 meV between them count as one.", "The highest power factor is sought among the dopings of 10¹⁷ to 10²¹ per cm³ that give the coefficient the carriers' own sign, and leave the Fermi level within 0.5 eV of the gap. At 600 and 900 K it is still rising at one of those limits.", "The remaining notes are on the crystal's structure and ground state.", "Learned potentials relaxed some other structures of this formula and put them higher, and DFT didn't calculate them, so one may still be lower."]}, "run_times": {"this_property": ["r²SCAN+SOC single point with band energies, 2 runs (12 atoms, 75 k-points): 12 s (bands at 30 k-points) and 30 s (bands at 132 k-points) on 16 vCPUs (Intel Xeon).", "BoltzTraP2, band interpolation and Boltzmann transport (12 atoms, 8 bands, 130 irreducible k-points): 5 s on 4 vCPUs (AMD EPYC).", "BoltzTraP2, band interpolation and search for valleys (12 atoms, 8 bands, 130 irreducible k-points): 2 s on 4 vCPUs (AMD EPYC).", "Together these used 12 vCPU-minutes."]}}